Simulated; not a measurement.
{"formula": "GaF3", "space_group": "R-3c", "property": "an insulator's quasiparticle gap, as photoemission measures it", "method": {"name": "G₀W₀, starting from the crystal as relaxed in r²SCAN", "program": "dft", "settings": {"start": "r²SCAN"}, "as_run": ["G₀W₀ from r²SCAN, by the DFT code, on the structure that r²SCAN relaxed in the DFT code, with the screening's full dependence on frequency and without spin–orbit coupling or phonons."], "by_quantity": ["band gap, least direct gap: G₀W₀ from r²SCAN"], "in_general": "One step of many-body perturbation theory corrects a starting functional's band edges for screened exchange and correlation. Excitons, phonons and spin–orbit coupling, which usually lower absorption edges, are left out. Started from r²SCAN it averaged 0.1 eV above 24 simple solids' measured gaps, and started from HSE06 0.3, scattering by 0.2. From r²SCAN, shallow filled d levels left gaps too narrow, by 1.4 eV in CuCl and 0.5 in ZnO, probably partly because our basis is incomplete. The DFT code calculates the quasiparticle levels. Our own scripts extrapolate them in plane waves and k-points, interpolate the corrections onto the crystal's denser bands, and for heavy atoms may estimate spin–orbit coupling from its effect in r²SCAN.", "caveats": ["Leaving out phonons usually makes such a gap too wide, but G₀W₀ itself can fall short here, and the two errors then partly cancel: against measured gaps with the phonons' narrowing removed, G₀W₀ from r²SCAN was 0.3 eV too narrow in MgO and 0.9 in LiF."]}, "notes": ["G₀W₀ from r²SCAN, by the DFT code, on the structure that r²SCAN relaxed in the DFT code, with the screening's full dependence on frequency and without spin–orbit coupling or phonons."], "caution": "Some of these results are doubtful; see the notes after them.", "values": {"band_gap_by_G₀W₀_from_r²SCAN_in_eV": 10.19, "least_direct_gap_by_G₀W₀_from_r²SCAN_in_eV": 10.23, "excess_of_the_least_direct_gap_over_the_band_gap_by_G₀W₀_from_r²SCAN_in_eV": 0.04}, "structure": {"cell": {"a": 4.937, "c": 13.103}, "sites": [["Ga", "6b", 0, 0, 0], ["F", "18e", 0.3807, 0, 0.25]], "relaxed_in": "r²SCAN", "starting_structure": "a measured one from the Crystallography Open Database"}, "notes_on_the_results": {"notes": ["Band gap by G₀W₀: 10.19 eV, indirect, from a point near k = (0.15, 0.11, 0.04) to Γ. The least direct gap is 10.23 eV, at Γ. Other k-points, in another valley or along a flat band, lie so near an edge in energy that whether the gap is direct is too close to tell. Taken at face value, the valence band is 0.02 eV lower at the zone-boundary point k = (0, 0.5, 1) than at a point near k = (0.15, 0.11, 0.04). Here k is in the reciprocal axes of the conventional cell.", "In r²SCAN, G₀W₀'s two edge states lie 6.22 eV apart. With bare exact exchange in place of r²SCAN's exchange and correlation they would lie 18.6 eV apart, so screening takes back 8.4 eV. The quasiparticles' weights Z are 0.81 at the top and 0.88 at the bottom.", "Convergence: 64 k-points, with the screening and the empty bands cut off at 100 eV, give an unconverged 9.67 eV. Extrapolating the mesh, from 27 and 64 points, changes that by −0.02 eV. Extrapolating the basis, by runs with harder PAW files and cutoffs of up to 400 eV on a coarser mesh, and by a remainder that is fitted to higher cutoffs in small cells, changes it by +0.54 eV. An edge lies between the mesh's points, where the correction is interpolated. The numerical error is about ±0.10 eV, mostly from the basis.", "Leaving out phonons usually makes such a gap too wide, but G₀W₀ itself can fall short here, and the two errors then partly cancel: against measured gaps with the phonons' narrowing removed, G₀W₀ from r²SCAN was 0.3 eV too narrow in MgO and 0.9 in LiF. Spin–orbit coupling changes r²SCAN's gap by under 0.02 eV."], "on_the_method": {"caveats": ["An edge lies between the mesh's points, where the correction is interpolated. The numerical error is about ±0.10 eV, mostly from the basis."], "uncertainty_of_the_calculation": {"band gap": "0.1 eV"}}}, "run_times": {"this_calculation": ["G₀W₀@r²SCAN quasiparticle energies with their ground state, 5 runs (8 atoms): from 16 s (2×2×2 k-mesh, 243 bands, 100 eV screening cutoff) to 3.1 min (4×4×4 k-mesh, 243 bands, 100 eV screening cutoff) on 4 vCPUs, summing to 7.6 min.", "G₀W₀@r²SCAN quasiparticle energies with their ground state (8 atoms, 2×2×2 k-mesh, 1,717 bands, 400 eV screening cutoff): 4.8 min on 16 vCPUs (AMD EPYC).", "r²SCAN single point with band energies, 2 runs (8 atoms, 100 k-points): 2 s (bands at 14 k-points) and 3 s (bands at 2 k-points) on 4 vCPUs.", "r²SCAN+SOC single point with band energies (8 atoms, 100 k-points, with a search for the band edges over many further k-points): 28 s on 16 vCPUs (Intel Xeon).", "Together these used 1.9 vCPU-hours."]}}